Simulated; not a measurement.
{"formula": "MnInSn2Se5", "space_group": "Cmc2_1", "property": "magnetic ground state among collinear orders", "method": {"name": "r²SCAN+rVV10", "program": "dft", "known_error": "On metals of V to Ni other than oxides and halides in our tests, it told rightly whether a magnet has a net moment or is an antiferromagnet in 82 of 96, made strong magnets' net moments 14% too large on average, and gave moments to 13 of 22 that have no magnetic order. Its competing phases and elements may have used any of our builds. Put on one zero, their energies agreed within 0.13 meV per atom in nine of ten, but about one magnetic run in fifty ended in another state."}, "notes": ["The moments are spins alone, and a site's is that within a sphere whose radius is about 0.4 of its atom's shortest bond.", "A label such as Se2 counts that element's sites, in the structure's order.", "The values with spin–orbit coupling rest on a further run, with no atom moved and the spins started along c. All the others leave it out.", "The polarisation is averaged over about 0.1 eV.", "Moments that are too large can reverse the polarisation's sign, as they do in iron.", "In our tests, without rVV10, r²SCAN made most magnetic metals' net moments too large, a few by over half. A weak moment can be several times too large, and even a large one may not be real.", "Without a U, r²SCAN+rVV10 can turn an insulating sulfide or selenide with moments into a metal, as r²SCAN did GaV₄S₈ in our tests, though most such metals had no gap in HSE06 either."], "caution": "Some of these results are doubtful; see the notes after them.", "structure": {"cell": {"a": 3.887, "b": 19.198, "c": 12.752}, "sites": [["Mn", "4a", 0, 0.2254, 0], ["In", "4a", 0, 0.4279, 0.4377], ["Sn", "4a", 0, 0.0987, 0.2608], ["Sn", "4a", 0, 0.1367, 0.6375], ["Se", "4a", 0, 0.0354, 0.0564], ["Se", "4a", 0, 0.2846, 0.6318], ["Se", "4a", 0, 0.3002, 0.3717], ["Se", "4a", 0, 0.3592, 0.9887], ["Se", "4a", 0, 0.4966, 0.2643]], "relaxed_in": "r²SCAN+rVV10", "starting_structure": "a calculated one from the Alexandria database"}, "values": {"magnetic_order": "ferromagnetic", "kind_of_order_is_decided_in_this_method": true, "net_moment_μB_per_formula_unit": 4.0, "magnetisation_T": 0.2, "site_moments_μB": {"Mn": 3.98, "Se2": -0.13, "Se3": -0.11}, "spin_polarisation_at_fermi_level_percent": 87, "with_spin_orbit": {"sizes_of_spin_moments_μB": {"Mn": 3.98}, "net_spin_moment_μB_per_formula_unit": 4.01}, "without_it_on_the_same_k_points": {"sizes_of_spin_moments_μB": {"Mn": 3.98}, "net_spin_moment_μB_per_formula_unit": 4.01}, "list_of_orders": [{"order": "parallel spins", "energy_meV_per_magnetic_atom": 0}, {"order": "spins opposed in none of the Mn–Mn pairs at 3.89 Å, none at 6.73 Å and all at 9.79 Å", "energy_meV_per_magnetic_atom": 4.6}, {"order": "spins opposed in all of the Mn–Mn pairs at 3.89 Å, half at 6.73 Å and half at 9.79 Å", "energy_meV_per_magnetic_atom": 7.9}, {"order": "spins opposed in none of the Mn–Mn pairs at 3.89 Å, half at 6.73 Å and none at 9.79 Å", "energy_meV_per_magnetic_atom": 8.7}]}, "ground_state": {"method": "r²SCAN+rVV10", "program": "dft", "energy_above_hull_meV_per_atom": 69}, "notes_on_the_results": {"notes": ["By their coarse meshes of k-points, the list's energies can be several meV off.", "This is the lowest state found from seven collinear starts. The list's distances and energies, per Mn, are from rougher runs with fewer k-points, on the structure relaxed from parallel spins. With the two compared states relaxed and with the full k-points, the best other state lies 4.6 meV per Mn higher. The list leaves out further states, from +11.0 up.", "The minority spin has a gap of 1.32 eV, with the Fermi level within 0.05 eV of its lower edge."]}}